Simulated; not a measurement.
{"formula": "Mn3Ti3Sb2O16", "space_group": "P1", "property": "orbital make-up of the electronic states", "method": {"name": "r²SCAN+U (U = 1.7 eV on Mn and 1.4 eV on Ti), with Löwdin's projections of the states", "program": "our DFT code", "known_error": "In our tests on eleven compounds of Cr to Ni, VASP's U, which acts on other orbitals than our DFT code's, gave the d states 1 to 9 points more of the valence edge, in one made the lowest empty state another band's, and moved the d states' centre up by up to 0.4 eV and the anion's p down by up to 0.6 in the five where those were compared, while another choice of orbitals often changes a share by 10 to 60% of itself."}, "notes": ["Our DFT code projects the states on free atoms' orbitals, made orthogonal by Löwdin's method, and our own script averages over energy, so counts and shares are approximate.", "A shell's centre is the mean energy of the middle 80% of its filled states, over all its element's atoms, and its marks are the means around their 10% and 90% points. Its count includes its share of the bonds, so a formally empty shell has one too.", "What a shell has below the lowest energy that is counted, as in the 2s bands of N, O and F, is left out, so its count can be short.", "Energies are from the valence-band top, and states are counted down to −12 eV, or −17 for Sb 5s. A shell may have gaps between its marks, so its centre is a mean and needn't be a level. Weight in a distant band can pull a mark far out, and the centre too.", "The U lowers the filled states of the shell that it acts on and raises the empty ones, so these figures depend on its size.", "The shares of the highest filled and the lowest empty state are means over any states that are degenerate with them. Those within 0.3 eV can differ, since a flatter band nearby can outweigh that state.", "The rest of the states lies in shells that aren't named, such as most elements' outer s, or in no orbital, as between the atoms. Most metals' empty p shells aren't projected on, so their neighbours' counts and shares take in part of that weight.", "These states are calculated without spin–orbit coupling, which would split Sb 5p.", "The remaining notes are on the crystal's structure and ground state.", "In our tests on oxides, the gap in r²SCAN with a U missed measured ones by 0.5 eV on average, and was about as often too wide as too narrow.", "r²SCAN+U can choose the wrong magnetic order, or give one to a crystal that really has none."], "caution": "The crystal's structure or ground state is in some doubt; see the notes after the results.", "structure": {"cell": {"a": 5.854, "b": 5.935, "c": 9.24, "alpha": 90.74, "beta": 90.37, "gamma": 119.03}, "sites": [["Mn", "1a", 0, 0, 0], ["Mn", "1a", 0.1642, 0.3296, 0.4961], ["Mn", "1a", 0.5014, 0.5122, 0.0025], ["Ti", "1a", 0.1729, 0.8293, 0.5043], ["Ti", "1a", 0.5116, 0.0179, 0.0018], ["Ti", "1a", 0.6717, 0.3353, 0.5036], ["Sb", "1a", 0.0106, 0.5103, 0.7814], ["Sb", "1a", 0.6627, 0.8143, 0.2781], ["O", "1a", 0.1716, 0.8349, 0.896], ["O", "1a", 0.1829, 0.3567, 0.889], ["O", "1a", 0.2949, 0.6711, 0.6369], ["O", "1a", 0.332, 0.1684, 0.5928], ["O", "1a", 0.3363, 0.1805, 0.0938], ["O", "1a", 0.3727, 0.6849, 0.1254], ["O", "1a", 0.504, 0.4984, 0.3932], ["O", "1a", 0.5067, 0.9856, 0.3958], ["O", "1a", 0.6667, 0.8259, 0.9016], ["O", "1a", 0.6794, 0.3415, 0.8955], ["O", "1a", 0.7853, 0.6513, 0.1316], ["O", "1a", 0.8036, 0.1093, 0.1344], ["O", "1a", 0.85, 0.6416, 0.6311], ["O", "1a", 0.8591, 0.2198, 0.6332], ["O", "1a", 0.9851, 0.9649, 0.3896], ["O", "1a", 0.9992, 0.4918, 0.398]], "relaxed_in": "r²SCAN+U (U = 1.7 eV on Mn and 1.4 eV on Ti)", "starting_structure": "a calculated one from the Alexandria database"}, "values": {"filled_shells": {"Mn 3d": {"electrons_per_atom": 4.9, "centre_eV": -4.22, "lower_mark_eV": -6.4, "upper_mark_eV": -1.5}, "Ti 3d": {"electrons_per_atom": 1.9, "centre_eV": -4.43, "lower_mark_eV": -6.3, "upper_mark_eV": -2.4}, "Sb 5s": {"electrons_per_atom": 0.7, "centre_eV": -9.15, "lower_mark_eV": -9.4, "upper_mark_eV": -6.5}, "Sb 5p": {"electrons_per_atom": 1.0, "centre_eV": -5.92, "lower_mark_eV": -6.8, "upper_mark_eV": -3.5}, "O 2p": {"electrons_per_atom": 4.9, "centre_eV": -3.71, "lower_mark_eV": -6.2, "upper_mark_eV": -1.8}}, "shares_within_0.3_eV_of_the_valence_band_top_percent": {"O 2p": 52, "Mn 3d": 39, "Ti 3d": 4, "Sb 5p": 1, "the rest": 4}, "shares_within_0.3_eV_of_the_conduction_band_bottom_percent": {"Mn 3d": 46, "O 2p": 36, "Ti 3d": 9, "Sb 5s": 1, "Sb 5p": 1, "the rest": 6}, "shares_of_the_highest_filled_state_percent": {"O 2p": 56, "Mn 3d": 38, "Ti 3d": 2, "the rest": 3}, "shares_of_the_lowest_empty_state_percent": {"Mn 3d": 44, "O 2p": 29, "Ti 3d": 18, "Sb 5p": 1, "Sb 5s": 1, "the rest": 7}, "other_spins_edge_below_the_valence_band_top_eV": 1.4, "other_spins_edge_above_the_conduction_band_bottom_eV": 0.76, "top_and_bottom_have_opposite_spins": false}, "ground_state": {"method": "r²SCAN+U", "program": "our DFT code", "energy_above_hull_meV_per_atom": 111, "magnetic_order": "ferromagnetic"}, "notes_on_the_results": {"notes": ["The remaining notes are on the crystal's structure and ground state.", "The electrons with a U may settle in several states, and this is the lowest that a search found in this cell."]}, "run_times": {"this_property": ["Our DFT code, r²SCAN+U single point with density of states (24 atoms, 75 k-points, 726-point k-mesh for the density of states, spin-polarised): 6.1 min on 16 vCPUs (AMD EPYC)."]}}